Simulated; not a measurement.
{"series": "RuHCl(CO)3*, on the clean faces of conductors", "what_changes": "the face", "about": "These values are gathered from the members' own records, and the series may have further members that aren't given here. A pair of members is compared in the methods that have both. The methods disagree on it if two put it in opposite orders, each by more than any stated margin, and it's otherwise too close to tell if one is within that margin. Signs are counted likewise. A percentage is null where the mean size is within the margin. Agreement between methods doesn't show that they're right.", "quantities": [{"quantity": "the energy of Ru(solid) + 3 CH4(g) + 3 H2O(g) + HCl(g) → RuHCl(CO)3* + 9 H2(g), in eV", "methods_and_checks": ["Plane-wave PAW DFT. rev-vdW-DF2 made the structures and vibrations, from starts that learned potentials proposed, and r²SCAN+rVV10, optB88-vdW and RPBE are single points on those structures. optB88-vdW is close kin to rev-vdW-DF2, so their agreement shows little, and RPBE has no dispersion, so it binds large fragments too weakly. A star marks what is adsorbed. Each fragment is alone in its cell on a clean face, where a film that grows is crowded and rough. Energies are electronic, with no zero-point energy unless they say so. Against 9 binding energies of H, O and small molecules on Ru, Rh and Ir, derived from measurements, the mean absolute error was 0.33 eV (29% of the mean size) in rev-vdW-DF2, 0.49 (43%) in r²SCAN+rVV10, 0.33 (29%) in optB88-vdW and 0.29 (25%) in RPBE. In rev-vdW-DF2, all of them were too strong. RPBE's error is mostly that of NH₃ and two alkanes, which it binds too weakly or not at all. In rev-vdW-DF2, 7 differences between them of over 0.2 eV (0.61 on average) were 25% off, and 100% had the right sign. So rev-vdW-DF2 missed our pass mark (0.2 eV and 25%, with differences under 50% off and 85% right in sign). Trends between faces are barely tested. No measured case had a halogen, a precursor or a large ligand, or was on Mo or a compound. In all 26 whole reactions that were checked against tabulated enthalpies (of metal halides, carbonyls and RuO₄), all four methods put the way from the gaseous precursor to the film too far uphill, by a mean 1.6 to 1.9 eV a molecule (47% to 57% of the mean size). Their spread doesn't show this error, and how it's shared among the steps is unknown."], "members": [{"member": "Ru(0001)", "note": "It has a ligand that touches its Ru only by another atom than the usual C, which is 2.70 Å away. In DFT 1 of its 6 starts didn't stay whole, and the lowest of those became RuH(CO)3* + Cl*, so this minimum may be a high and short-lived one, whose energy is no guide to how strongly the face binds it.", "rev-vdW-DF2": 2.01, "r²SCAN+rVV10": 2.18, "optB88-vdW": 1.82, "RPBE": 3.99}, {"member": "RuAl(100)", "note": "In DFT 2 of its 5 starts didn't stay whole, and the lowest of those became RuH(CO)3* + Cl*, so this minimum may be a high and short-lived one, whose energy is no guide to how strongly the face binds it.", "rev-vdW-DF2": 2.63, "r²SCAN+rVV10": 3.34, "optB88-vdW": 2.16, "RPBE": 3.72}, {"member": "RuAl(110)", "rev-vdW-DF2": 1.69, "r²SCAN+rVV10": 1.74, "optB88-vdW": 1.63, "RPBE": 3.86}], "agreement": {"margin": 0.05, "all methods but RPBE": {"on_each_member's_sign": {"agree": 3, "disagree": 0}, "on_each_pair's_order": {"agree": 3, "disagree": 0}}, "all methods": {"on_each_member's_sign": {"agree": 3, "disagree": 0}, "on_each_pair's_order": {"agree": 1, "disagree": 2}}, "r²SCAN+rVV10 against rev-vdW-DF2": {"on_each_member's_sign": {"agree": 3, "disagree": 0}, "on_each_pair's_order": {"agree": 3, "disagree": 0}, "mean_difference": 0.31, "mean_absolute_difference_as_percent_of_the_mean_size": 14.7, "mean_absolute_difference_in_changes_between_members_as_percent_of_their_mean_size": 70.2}, "optB88-vdW against rev-vdW-DF2": {"on_each_member's_sign": {"agree": 3, "disagree": 0}, "on_each_pair's_order": {"agree": 3, "disagree": 0}, "mean_difference": -0.24, "mean_absolute_difference_as_percent_of_the_mean_size": 11.4, "mean_absolute_difference_in_changes_between_members_as_percent_of_their_mean_size": 43.6}, "RPBE against rev-vdW-DF2": {"on_each_member's_sign": {"agree": 3, "disagree": 0}, "on_each_pair's_order": {"agree": 1, "disagree": 2}, "mean_difference": 1.75, "mean_absolute_difference_as_percent_of_the_mean_size": 82.8, "mean_absolute_difference_in_changes_between_members_as_percent_of_their_mean_size": 114.9}}}]}